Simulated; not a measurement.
{"formula": "NdB6", "space_group": "Pm-3m", "property": "the elastic constants, and the bulk, shear and Young's moduli, in a hybrid", "method": {"name": "small strains in a hybrid, starting from the crystal as relaxed in r²SCAN0", "program": "dft", "run_in": "r²SCAN0", "as_run": ["The DFT code strained the relaxed crystal in r²SCAN0. Its stresses are corrected for a coarse k-mesh by runs of r²SCAN. r²SCAN has next to no gap there, so that correction is rough. With unscreened exchange a metal's shear constants may be further off."], "in_general": "The crystal is strained slightly along each independent direction, in the hybrid that relaxed it and its own magnetic order. Each cell's atoms are relaxed on a coarse k-mesh, and r²SCAN's change of stress on a fine one corrects for that, except in a magnetic or correlated insulator, or where a strain nearly closes r²SCAN's gap. The moduli are Hill's means at 0 K. The DFT code relaxes the crystal and each strained cell's atoms, and gives the stresses. Our own scripts combine them and fit the constants.", "caveats": ["Those differ slightly, which adds to the error of any difference between the runs, and can by itself fail a check.", "Our PAW files hold the 4f electrons of Nd in the core, as those of a trivalent ion, so its 4f moments and levels are left out unless a method treats that shell by name."]}, "caution": "Some of these results are doubtful; see the notes after them.", "values": {"bulk_modulus_in_GPa": 187, "shear_modulus_in_GPa": 118, "Young's_modulus_in_GPa": 292}, "structure": {"cell": {"a": 4.117}, "sites": [["Nd", "1a", 0, 0, 0], ["B", "6f", 0.2004, 0.5, 0.5]], "relaxed_in": "r²SCAN0", "starting_structure": "a measured one from the Crystallography Open Database"}, "notes_on_the_results": {"notes": ["The DFT code strained the relaxed crystal in r²SCAN0. Its stresses are corrected for a coarse k-mesh by runs of r²SCAN. r²SCAN has next to no gap there, so that correction is rough. With unscreened exchange a metal's shear constants may be further off.", "Elastic constants in GPa (atoms relaxed under strains of about 2%): C₁₁ = 501, C₁₂ = 29.9, C₄₄ = 70.9.", "A polycrystal, by Hill's mean: bulk modulus 187 GPa, shear modulus 118 GPa, Young's modulus 292 GPa, Poisson's ratio 0.24. The crystal is so anisotropic that the mean is only a rough guide, since Reuss's and Voigt's bounds put the shear modulus between 98.4 and 137 GPa.", "With 500 k-points on the coarse mesh in place of 256, the bulk and shear moduli are 187 and 119 GPa, and single strains' stiffnesses move by up to 3%.", "Held at the hybrid's lattice and not its own, and with its atoms relaxed, r²SCAN gives a bulk modulus of 188 GPa and a shear modulus of 121 GPa."], "on_the_method": {"caveats": ["With 500 k-points on the coarse mesh in place of 256, the bulk and shear moduli are 187 and 119 GPa, and single strains' stiffnesses move by up to 3%."]}}, "run_times": {"this_calculation": ["r²SCAN relaxation in a fixed cell for the elastic constants, 3 runs (7 atoms, 17×17×17 k-mesh): from 10 s (3 steps) to 33 s (5 steps) on 16 vCPUs, summing to 59 s.", "r²SCAN0 relaxation in a fixed cell for the elastic constants, 2 runs (7 atoms, 256 k-points, 3 steps): 57 to 81 s each on 16 vCPUs.", "r²SCAN single point for the elastic constants, 4 runs (7 atoms): from 4 s (256 k-points) to 4 s (500 k-points) on 4 vCPUs (AMD EPYC), summing to 16 s.", "r²SCAN single point for the elastic constants, 2 runs (7 atoms, 17×17×17 k-mesh): 7 to 9 s each on 16 vCPUs (Intel Xeon).", "r²SCAN0 single point for the elastic constants, 2 runs (7 atoms, 500 k-points): 52 to 74 s each on 16 vCPUs.", "Together these used 91 vCPU-minutes."]}}